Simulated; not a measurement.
{"formula": "La2Cu2O2SeS", "space_group": "P4mm", "property": "elastic stiffness", "method": {"name": "r²SCAN, from the stresses under strains of about 1% with the atoms relaxed, at 0 K", "program": "dft", "known_error": "In our tests of r²SCAN on semiconductors and insulators without moments, the bulk modulus was typically 6% from the measured one (167 crystals), and the shear modulus 4%, mostly too high (57)."}, "notes": ["The constants are the independent ones, in Voigt's notation, with x along a and y in the plane of a and b.", "The first three moduli are a polycrystal's, as Hill's means of Reuss's and Voigt's bounds, and they give the sound speeds and the Debye temperature. The hydrostatic bulk modulus is a single crystal's, in the limit of zero pressure. The minimum conductivity is Cahill's estimate of what vibrations alone would carry in the same solid fully disordered, at high temperature, and isn't the crystal's.", "An elastically stable crystal can still have unstable vibrations.", "The remaining notes are on the crystal's structure and ground state.", "r²SCAN binds monovalent Cu in oxides too weakly against divalent Cu and the metal, by about 0.1 eV for each Cu atom in our test against measurement. So it makes Cu₂O unstable against CuO and Cu, though the real one is stable.", "r²SCAN puts Cu's and Ag's filled d levels too high, so such a compound's gap is typically 0.6 to 1.1 eV too narrow, and can close."], "structure": {"cell": {"a": 4.017, "c": 8.691}, "sites": [["La", "1a", 0, 0, 0], ["La", "1b", 0.5, 0.5, 0.2883], ["Cu", "2c", 0.5, 0, 0.6621], ["O", "2c", 0.5, 0, 0.1439], ["Se", "1a", 0, 0, 0.485], ["S", "1b", 0.5, 0.5, 0.8097]], "relaxed_in": "r²SCAN", "starting_structure": "a calculated one from the Materials Project"}, "values": {"bulk_modulus_GPa": 85.8, "shear_modulus_GPa": 40.0, "young_modulus_GPa": 104, "poisson_ratio": 0.3, "elastically_stable": true, "elastic_constants_GPa": {"C11": 175, "C12": 47.4, "C13": 58.7, "C33": 108, "C44": 32.8, "C66": 44.1}, "density_g_per_cm3": 6.49, "hydrostatic_bulk_modulus_GPa": 84.1, "bulk_modulus_bounds_GPa": [84.1, 87.5], "shear_modulus_bounds_GPa": [38.5, 41.5], "universal_anisotropy_index": 0.44, "bulk_over_shear_modulus": 2.15, "young_moduli_along_x_y_z_GPa": [142, 142, 76.8], "linear_compressibilities_along_x_y_z_per_TPa": [2.87, 2.87, 6.15], "longitudinal_sound_speed_km_per_s": 4.63, "transverse_sound_speed_km_per_s": 2.48, "mean_sound_speed_km_per_s": 2.77, "debye_temperature_K": 318, "minimum_lattice_thermal_conductivity_W_per_m_K": 0.79}, "ground_state": {"method": "r²SCAN", "program": "dft", "energy_above_hull_meV_per_atom": 1, "magnetic_order": "none"}, "run_times": {"this_property": ["r²SCAN relaxation in a fixed cell for the elastic constants (8 atoms, 128 k-points, 5 steps): 20 s on 16 vCPUs (AMD EPYC).", "r²SCAN relaxation in a fixed cell for the elastic constants, 4 runs (8 atoms, 128 k-points): from 16 s (1 step) to 53 s (5 steps) on 4 vCPUs (AMD EPYC), summing to 2.6 min.", "Together these used 16 vCPU-minutes."]}}